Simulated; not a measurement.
{"formula": "FeTiF6", "space_group": "P-1", "property": "shifts of the vibrations at Γ with pressure", "method": {"name": "harmonic modes at Γ, from force constants by displacements in r²SCAN+U, in cells with 2% less and more volume, with the shape and atoms relaxed, in the same magnetic order", "program": "The DFT code, with our own scripts for the modes and their slopes", "known_error": "We haven't tested a magnet's slopes against measurement, but in 14 insulators without moments, half of 62 measured slopes, all under 10 cm⁻¹ per GPa, were met within 0.4."}, "notes": ["A Grüneisen parameter is −d ln ν/d ln V, and a slope is that times the frequency over the bulk modulus, both at zero pressure and 0 K.", "In our tests, two codes' Grüneisen parameters differed by up to 0.15 for lines above 170 cm⁻¹, and mostly by up to 0.4 for those from 90 to 150, and none under 90 was compared. For a line near 90 cm⁻¹ that pressure softens fast, they were −5.9 and −4.4.", "Polar modes are taken at their transverse frequencies.", "The cell's angles change too, so the axes' changes needn't add up to the volume's.", "The remaining notes are on the crystal's structure and ground state.", "In our tests on five chlorides and bromides, the gap in r²SCAN with a U was up to 1.5 eV too narrow. We have tested no fluoride, whose gap may be several eV too narrow.", "r²SCAN+U can choose the wrong magnetic order, or give one to a crystal that really has none.", "With a U, an order of the d orbitals can distort a crystal far more than it really does."], "caution": "Some of these results are doubtful; see the notes after them.", "values": {"highest_mode_slope_cm-1_per_GPa": -5.1, "highest_mode_gruneisen_parameter": -0.1, "least_gruneisen_parameter_of_modes_from_50_cm-1": -0.1, "modes": [{"frequency_cm-1": 96, "symmetry": "Ag", "allowed_in": "Raman", "gruneisen_parameter": 4.7, "slope_cm-1_per_GPa": 36.0, "kinetic_energy_and_motion": "F 100%"}, {"frequency_cm-1": 98, "symmetry": "Ag", "allowed_in": "Raman", "gruneisen_parameter": 4.4, "slope_cm-1_per_GPa": 35.0, "kinetic_energy_and_motion": "F 100%"}, {"frequency_cm-1": 148, "symmetry": "Au", "allowed_in": "infrared", "gruneisen_parameter": -0.1, "slope_cm-1_per_GPa": -1.7, "kinetic_energy_and_motion": "F 89%"}, {"frequency_cm-1": 154, "symmetry": "Au", "allowed_in": "infrared", "gruneisen_parameter": -0.1, "slope_cm-1_per_GPa": -1.9, "kinetic_energy_and_motion": "F 87%"}, {"frequency_cm-1": 166, "symmetry": "Au", "allowed_in": "infrared", "gruneisen_parameter": 0.4, "slope_cm-1_per_GPa": 5.8, "kinetic_energy_and_motion": "F 77%, Fe 22%"}, {"frequency_cm-1": 170, "symmetry": "Ag", "allowed_in": "Raman", "gruneisen_parameter": 3.53, "slope_cm-1_per_GPa": 48.3, "kinetic_energy_and_motion": "F 100%"}, {"frequency_cm-1": 200, "symmetry": "Au", "allowed_in": "infrared", "gruneisen_parameter": 0.12, "slope_cm-1_per_GPa": 2.0, "kinetic_energy_and_motion": "F 51%, Fe 36%"}, {"frequency_cm-1": 206, "symmetry": "Au", "allowed_in": "infrared", "gruneisen_parameter": -0.02, "slope_cm-1_per_GPa": -0.4, "kinetic_energy_and_motion": "F 49%, Fe 42%"}, {"frequency_cm-1": 223, "symmetry": "Au", "allowed_in": "infrared", "gruneisen_parameter": 0.66, "slope_cm-1_per_GPa": 11.7, "kinetic_energy_and_motion": "F 74%, Fe 18%"}, {"frequency_cm-1": 264, "symmetry": "Ag", "allowed_in": "Raman", "gruneisen_parameter": 0.22, "slope_cm-1_per_GPa": 4.7, "kinetic_energy_and_motion": "F 100%"}, {"frequency_cm-1": 275, "symmetry": "Ag", "allowed_in": "Raman", "gruneisen_parameter": 0.49, "slope_cm-1_per_GPa": 10.8, "kinetic_energy_and_motion": "F 100%"}, {"frequency_cm-1": 287, "symmetry": "Ag", "allowed_in": "Raman", "gruneisen_parameter": 0.51, "slope_cm-1_per_GPa": 11.7, "kinetic_energy_and_motion": "F 100%"}, {"frequency_cm-1": 332, "symmetry": "Au", "allowed_in": "infrared", "gruneisen_parameter": 0.28, "slope_cm-1_per_GPa": 7.6, "kinetic_energy_and_motion": "F 44%, Ti 30%, Fe 26%"}, {"frequency_cm-1": 334, "symmetry": "Au", "allowed_in": "infrared", "gruneisen_parameter": 0.22, "slope_cm-1_per_GPa": 5.8, "kinetic_energy_and_motion": "F 46%, Ti 31%, Fe 24%"}, {"frequency_cm-1": 364, "symmetry": "Au", "allowed_in": "infrared", "gruneisen_parameter": 0.26, "slope_cm-1_per_GPa": 7.5, "kinetic_energy_and_motion": "F 38%, Fe 32%, Ti 30%"}, {"frequency_cm-1": 449, "symmetry": "Ag", "allowed_in": "Raman", "gruneisen_parameter": -0.07, "slope_cm-1_per_GPa": -2.4, "kinetic_energy_and_motion": "F 100%; stretches Ti–F"}, {"frequency_cm-1": 478, "symmetry": "Ag", "allowed_in": "Raman", "gruneisen_parameter": -0.05, "slope_cm-1_per_GPa": -1.8, "kinetic_energy_and_motion": "F 100%; stretches Ti–F"}, {"frequency_cm-1": 518, "symmetry": "Au", "allowed_in": "infrared", "gruneisen_parameter": 0.0, "slope_cm-1_per_GPa": 0.0, "kinetic_energy_and_motion": "F 67%, Ti 33%; stretches Ti–F"}, {"frequency_cm-1": 548, "symmetry": "Au", "allowed_in": "infrared", "gruneisen_parameter": -0.09, "slope_cm-1_per_GPa": -3.9, "kinetic_energy_and_motion": "F 62%, Ti 38%; stretches Ti–F"}, {"frequency_cm-1": 554, "symmetry": "Au", "allowed_in": "infrared", "gruneisen_parameter": 0.09, "slope_cm-1_per_GPa": 3.9, "kinetic_energy_and_motion": "F 60%, Ti 40%; stretches Ti–F"}, {"frequency_cm-1": 633, "symmetry": "Ag", "allowed_in": "Raman", "gruneisen_parameter": -0.1, "slope_cm-1_per_GPa": -5.1, "kinetic_energy_and_motion": "F 100%; stretches Ti–F"}], "bulk_modulus_GPa": 12, "percent_change_of_axes_for_1_percent_of_volume": {"a": 0.57, "b": 0.53, "c": 0.1}}, "structure": {"cell": {"a": 5.184, "b": 5.191, "c": 5.481, "alpha": 90.61, "beta": 118.04, "gamma": 119.42}, "sites": [["Fe", "1a", 0, 0, 0], ["Ti", "1g", 0, 0.5, 0.5], ["F", "2i", 0.1026, 0.8451, 0.7399], ["F", "2i", 0.1081, 0.7374, 0.267], ["F", "2i", 0.471, 0.6286, 0.7366]], "relaxed_in": "r²SCAN+U (U = 2.5 eV on Fe and 1.4 eV on Ti)", "starting_structure": "a calculated one, made by putting other elements into a structure from the Materials Project or the Crystallography Open Database and relaxing it with the learned potential PET-OMat"}, "ground_state": {"method": "r²SCAN+U", "program": "dft", "energy_above_hull_meV_per_atom": 0, "magnetic_order": "antiferromagnetic"}, "notes_on_the_results": {"notes": ["Those differ slightly, which adds to the error of any difference between the runs, and can by itself fail a check.", "A separate calculation of its harmonic spectrum, by frozen waves, found no imaginary mode at its own wavevectors.", "The remaining notes are on the crystal's structure and ground state.", "The crystal's relaxation began in space group R-3 with 8 atoms in the primitive cell, and didn't keep that symmetry."]}, "run_times": {"this_property": ["r²SCAN+U relaxation in a fixed cell, 11 runs (16 atoms, 196 k-points, spin-polarised): from 64 s (2 steps) to 4.0 min (5 steps) on 16 vCPUs (AMD EPYC), summing to 23 min.", "r²SCAN+U finite-difference Γ-point phonons with their ground state, 2 runs (16 atoms, 80 k-points, spin-polarised): 33 to 48 min each on 16 vCPUs (Intel Xeon).", "r²SCAN+U finite-difference Γ-point phonons with their ground state (16 atoms, 80 k-points, spin-polarised): 1.7 h on 16 vCPUs (Intel Xeon).", "Together these used 55 vCPU-hours."]}}